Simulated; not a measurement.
{"formula": "Tl2BaO4", "space_group": "Fd-3m", "property": "band gap", "method": {"name": "HSE06, without phonons or spin–orbit coupling, but for the values that name the coupling", "program": "dft", "known_error": "In our tests on 150 semiconductors to which it gave 1 to 4 eV, HSE06 missed the measured gap by 0.3 eV on average, and was up to about 1 eV too narrow in ionic ones."}, "notes": ["The change that spin–orbit coupling makes to the gap is from HSE06 made self-consistent with it."], "caution": "The crystal's structure or ground state is in some doubt; see the notes after the results.", "structure": {"origin_choice": 2, "cell": {"a": 9.952}, "sites": [["Tl", "16c", 0, 0, 0], ["Ba", "8b", 0.375, 0.375, 0.375], ["O", "32e", 0.2306, 0.2306, 0.2306]], "relaxed_in": "r²SCAN", "starting_structure": "a calculated one from the Open Quantum Materials Database"}, "values": {"band_gap_eV": 1.84, "gap_type": "indirect", "valence_top_at": "L", "conduction_bottom_at": "Γ", "least_direct_gap_eV": 1.94, "least_direct_gap_at": "Γ", "band_gap_with_spin_orbit_eV": 1.83, "least_direct_gap_with_spin_orbit_eV": 1.94}, "ground_state": {"method": "r²SCAN", "program": "dft", "energy_above_hull_meV_per_atom": 56, "band_gap_eV": 1.07, "band_gap_with_spin_orbit_eV": 1.06, "magnetic_order": "none"}, "notes_on_the_results": {"notes": ["The remaining notes are on the crystal's structure and ground state.", "The crystal lies 56 meV per atom above another structure of this formula, one from the Materials Project in space group Pnma."]}, "run_times": {"this_property": ["HSE06 single point (14 atoms, 4×4×4 k-mesh): 15 s on 16 vCPUs (Intel Xeon).", "HSE06 single point with band energies (14 atoms, 16 k-points, bands at 1 k-point): 5 s on 16 vCPUs (AMD EPYC).", "HSE06+SOC single point with band energies (14 atoms, 16 k-points, bands at 1 k-point): 54 s on 16 vCPUs (Intel Xeon).", "Together these used 20 vCPU-minutes."]}}